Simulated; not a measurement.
{"formula": "YGa3(BO3)4", "space_group": "R32", "property": "surface energy and band edges", "of": {"face": "(1 0 -1 1)", "terminations": ["O, with O at 0.65 Å and B at 0.86 Å beneath it as cut", "2 O, with Ga at 0.48 Å beneath it as cut"]}, "method": {"name": "r²SCAN on a slab, with HSE06 for the band edges that are marked so", "program": "dft", "known_error": "In our tests on ten faces, ionisation energies were on average 0.4 eV off in HSE06 and 0.8 in r²SCAN, and up to 1.1 and 1.7 too low (MgO), and seven faces' affinities 0.3 and 0.4 eV off on average, and up to 0.9 and 1.2; the surface energy is untested."}, "notes": ["The band edges are the crystal's own, and leave out the face's states in the gap, which either side may hold.", "The cut breaks 8.6 Ga–O (1.93 to 2.00 Å) and 2.9 Y–O (2.33 Å) bonds per nm², for the two new faces together.", "The slab's two sides differ, so its energy and stress are their means, and any pair of numbers is in the order of the terminations.", "The slab is bare and stoichiometric. A learned potential (PET-OMat) chose its cut and starting positions, from which r²SCAN relaxed it, with its middle held. A reconstruction may have been missed.", "The remaining notes are on the crystal's structure and ground state.", "The gap in r²SCAN is typically 20 to 30% too narrow, by our tests."], "structure": {"cell": {"a": 9.45, "c": 7.433}, "sites": [["Y", "3a", 0, 0, 0], ["Ga", "9d", 0.5511, 0, 0], ["B", "3b", 0, 0, 0.5], ["B", "9e", 0.4465, 0, 0.5], ["O", "9e", 0.5919, 0, 0.5], ["O", "9e", 0.8543, 0, 0.5], ["O", "18f", 0.0272, 0.2123, 0.1832]], "relaxed_in": "r²SCAN", "starting_structure": "a calculated one from the Materials Project", "slab": {"atoms": 60, "thickness_A": 16.5, "surface_cell": {"a": 5.99, "b": 5.99, "gamma": 104.1}}}, "values": {"mean_surface_energy_J_per_m2": 0.89, "ionisation_energy_eV": [7.64, 8.01], "electron_affinity_eV": [2.08, 2.46], "ionisation_energy_hse06_eV": [8.51, 8.88], "electron_affinity_hse06_eV": [1.74, 2.11], "filled_surface_states_above_valence_top_eV": 0.88, "empty_surface_states_below_conduction_bottom_eV": 0.69, "mean_tensile_surface_stress_averaged_over_directions_N_per_m": 3.1, "outer_atoms_move_out_from_slab_middle_A": [{"O": -0.01}, {"O": -0.02}]}, "ground_state": {"method": "r²SCAN", "program": "dft", "energy_above_hull_meV_per_atom": 5, "magnetic_order": "none"}, "run_times": {"this_property": ["The learned potential PET-OMat, first guess at the structure, which DFT may not use (20 atoms): 12 s on 4 vCPUs (AMD EPYC).", "The learned potential PET-OMat, screening and relaxations of candidate slabs, 4 runs: from 2.3 min (at most 128 atoms, 1 face) to 16 min (at most 128 atoms, 12 faces) on 16 vCPUs, summing to 31 min.", "r²SCAN single point, 15 runs (cell with vacuum): from 12 s (40 atoms, 9 k-points) to 1.8 min (160 atoms, 8 k-points) on 16 vCPUs, summing to 12 min.", "r²SCAN single point, 3 runs (20 atoms): from 16 s (80 k-points) to 24 s (96 k-points) on 4 vCPUs, summing to 56 s.", "r²SCAN single point (40 atoms, 16 k-points, cell with vacuum): 13 s on 16 vCPUs (AMD EPYC).", "r²SCAN relaxation in a fixed cell (40 atoms, 9 k-points, cell with vacuum, 5 steps): 24 s on 16 vCPUs (AMD EPYC).", "r²SCAN relaxation in a fixed cell, 7 runs (cell with vacuum): from 30 s (80 atoms, 6 k-points, 6 steps) to 2.1 min (160 atoms, 6 k-points, 7 steps) on 16 vCPUs (AMD EPYC), summing to 9.0 min.", "r²SCAN single point with band energies, 4 runs (cell with vacuum): from 60 s (60 atoms, 16 k-points, bands at 38 k-points) to 5.9 min (160 atoms, 8 k-points, bands at 22 k-points) on 16 vCPUs, summing to 14 min.", "r²SCAN single point with band energies, 2 runs (20 atoms, bands at 1 k-point): 10 s (28 k-points) and 12 s (54 k-points) on 4 vCPUs (AMD EPYC).", "HSE06 single point with band energies (20 atoms, 28 k-points, bands at 3 k-points): 30 s on 16 vCPUs (AMD EPYC).", "HSE06 single point, 4 runs (cell with vacuum): from 41 s (40 atoms, 9 k-points) to 2.3 min (80 atoms, 6 k-points) on 16 vCPUs (AMD EPYC), summing to 7.0 min.", "Together these used 20 vCPU-hours.", "These runs were for 4 cuts of its faces together."]}}